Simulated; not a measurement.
{"formula": "Li3Fe2(PO4)3", "space_group": "P2_1/c", "property": "effective masses", "method": {"name": "r²SCAN+U without spin–orbit coupling or phonons, as the bare bands' conductivity masses, averaged over each edge's carriers at 300 K", "program": "The DFT code and BoltzTraP2 26.3.1"}, "notes": ["A carrier's mass is the harmonic mean over directions.", "The distance to the next band is the least at one k-point, among the states within 0.1 eV of the edge.", "The moments are held in their order, which a real crystal may have lost at 300 K. Another order, even of nearly the same energy, can halve or double a heavy mass.", "Values are capped at 50 mₑ. A heavier mass is only rough, and the interpolation's noise can make it far too light.", "These masses can depend strongly on the U, and with the same U two codes differed by a quarter in one of our tests. Real carriers in such a crystal may hop as small polarons, which are left out.", "Coordinates of k are in the reciprocal axes of the conventional cell.", "The remaining notes are on the crystal's structure and ground state.", "In our tests on oxides, the gap in r²SCAN with a U missed measured ones by 0.5 eV on average, and was about as often too wide as too narrow.", "r²SCAN+U can choose the wrong magnetic order, or give one to a crystal that really has none."], "caution": "Some of these results are doubtful; see the notes after them.", "values": {"electron_mass_mₑ": "over 50", "electron_masses_by_direction_mₑ": {"along b": 49, "at 14° from the normal to the ab plane": "over 50", "at 14° from a": "over 50"}, "electron_density_of_states_mass_mₑ": 29, "effective_density_of_conduction_states_at_300_K_per_cm3": 4e+21, "conduction_bottom_at": "zone-boundary point k = (0.5, 0, 0)", "distance_to_the_next_conduction_band_of_its_spin_eV": 0.0, "hole_mass_mₑ": 5.6, "hole_masses_by_direction_mₑ": {"at 4° from a": 3.4, "at 4° from the normal to the ab plane": 4.8, "along b": 32}, "hole_density_of_states_mass_mₑ": 4.5, "effective_density_of_valence_states_at_300_K_per_cm3": 2.4e+20, "valence_top_at": "Γ", "distance_to_the_next_valence_band_of_its_spin_eV": 0.0}, "structure": {"cell": {"a": 8.64, "b": 8.656, "c": 14.846, "beta": 125.39}, "sites": [["Li", "4e", 0.0372, 0.2297, 0.3183], ["Li", "4e", 0.345, 0.5636, 0.2875], ["Li", "4e", 0.384, 0.2314, 0.1854], ["Fe", "4e", 0.1338, 0.5438, 0.3895], ["Fe", "4e", 0.3656, 0.5407, 0.1059], ["P", "4e", 0.0402, 0.0994, 0.6473], ["P", "4e", 0.2528, 0.6099, 0.6482], ["P", "4e", 0.4571, 0.2442, 0.0036], ["O", "4e", 0.0105, 0.2416, 0.1801], ["O", "4e", 0.0648, 0.5257, 0.2292], ["O", "4e", 0.0938, 0.597, 0.6647], ["O", "4e", 0.1226, 0.5549, 0.9688], ["O", "4e", 0.1766, 0.5877, 0.5275], ["O", "4e", 0.2328, 0.0978, 0.6622], ["O", "4e", 0.267, 0.1611, 0.9239], ["O", "4e", 0.3414, 0.726, 0.1865], ["O", "4e", 0.3807, 0.6298, 0.4239], ["O", "4e", 0.4083, 0.0134, 0.2174], ["O", "4e", 0.4373, 0.1633, 0.5853], ["O", "4e", 0.4927, 0.1535, 0.4339]], "relaxed_in": "r²SCAN+U (U = 2.5 eV on Fe)", "starting_structure": "a calculated one from the Materials Project"}, "ground_state": {"method": "r²SCAN+U", "program": "dft", "energy_above_hull_meV_per_atom": 0, "magnetic_order": "antiferromagnetic"}, "notes_on_the_results": {"notes": ["The conduction band comes within 0.02 eV of its bottom at Γ too.", "Electrons, whose edge lies at the zone-boundary point k = (0.5, 0, 0): 48.6 mₑ along b, 250 at 14° from the normal to the ab plane and 460 at 14° from a, with a harmonic mean of 110. Their band comes within 0.02 eV of that edge at Γ, where the gap counts as direct. Their density-of-states mass, with all bands and valleys, is 29.3 mₑ. At the edge's own wavevector, the next band of its spin lies 0.01 eV higher. Among the states within 0.1 eV of the edge, that vertical distance falls to zero."], "on_the_method": {"known_error": "We have no test on magnets or on bands as narrow as its electrons' and holes', whose masses depend strongly on the functional and the U, and whose real carriers often hop as small polarons."}}, "run_times": {"this_property": ["r²SCAN+U single point with band energies, 8 runs (80 atoms, 48 k-points, spin-polarised): from 1.7 min (bands at 1 k-point) to 24 min (bands at 136 k-points) on 16 vCPUs, summing to 64 min.", "BoltzTraP2, band interpolation and Boltzmann transport (80 atoms, 50 bands, 145 irreducible k-points): 7 s on 4 vCPUs (AMD EPYC).", "Together these used 17 vCPU-hours."]}}